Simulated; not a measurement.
{"step": "Al(CH3)3Cl* + RhCl2* → Al(CH3)2Cl* + Rh(CH3)Cl2*", "face": "RhAl(110)", "about": "Part of a network of reactions for the thermal atomic layer deposition of RhAl on itself. The slab was cut from the crystal at rev-vdW-DF2's lattice (a = 2.990 Å), and is 6.4 Å thick, with its lowest 50% of atoms held and Al and Rh outermost. In rev-vdW-DF2 it had the lowest surface energy of 8 endings of 5 low-index faces that aren't polar, each in its smallest cell, at chemical potentials midway between those of the film's equilibria with its two neighbouring solids. In rev-vdW-DF2's tests of this slab with Cl, CO and an adatom, a finer k-mesh than the energies' moved an energy of adsorption by up to 0.04 eV (2.3%), a wider cell (where the site was the same) by 0.009 eV (0.5%), and more held layers by 0.06 eV (3.7%), where the percentages are of those energies' mean size.", "method": "Plane-wave PAW DFT in our DFT code. rev-vdW-DF2 made the structures and vibrations, from starts that learned potentials proposed, and r²SCAN+rVV10, optB88-vdW and RPBE are single points on those structures. optB88-vdW is close kin to rev-vdW-DF2, so their agreement shows little, and RPBE has no dispersion, so it binds large fragments too weakly. A star marks what is adsorbed. Each fragment is alone in its cell on a clean face, where a film that grows is crowded and rough. Energies are electronic, with no zero-point energy unless they say so. The slab is Al32Rh32, with its lowest 32 atoms held, in a cell of 1.01 nm² by 25 Å, with a dipole correction. Its k-mesh is 2×2 shifted for structures and 3×3 for energies, which are extrapolated from a Gaussian smearing of 0.2 eV. Each energy had a search for lower electronic states. rev-vdW-DF2's also tested for a magnet, and the other methods have spin only where it found one. Wavenumbers are with the slab held still, so by the reduced mass the stretch of a bond to one of its atoms is too low, by up to about half where that atom is much the lighter. Reactants and products are each at their lowest found, and apart, from runs that aren't among those timed here. For a metal complex that any cycle doses, a whole silane, H2, O2, O3 and N2O, that is only among the forms in which it lands from the gas. Atoms count as bonded within 1.22 times the sum of their covalent radii plus 0.1 Å, and hollows of different stacking aren't told apart.", "search": "The learned potential PET-MAD began 18 scans and 40 guesses with the bonds half made, and refined the lowest, which it also tried at 24 other places. Another learned potential climbed from 32 copies of the lowest tops. DFT tried 3 of the lowest paths, and a lower one may exist. Moves between sites and conformers are taken to be faster than the step. One calculator jumped between all these structures, which is the likely cause of any warning on its trajectory's energy.", "known_errors": ["Against 15 barriers of small molecules on Ru, Rh, Ir and NiAl, derived from measurements (three are those of functionals that match molecular beams, one of them RPBE), the mean absolute error was 0.41 eV (46% of the mean size) in rev-vdW-DF2, 0.50 (55%) in r²SCAN+rVV10, 0.35 (39%) in optB88-vdW and 0.16 (18%) in RPBE. On average rev-vdW-DF2 put the 7 from the gas 0.56 eV (77%) too low, the 5 splittings on the surface 0.29 eV (31%) too low and the 3 recombinations 0.28 eV (22%) too high. In rev-vdW-DF2, 29 differences between them of over 0.2 eV (0.87 on average) were 58% off, and 86% had the right sign. So rev-vdW-DF2 missed our pass mark (0.2 eV and 25%, with differences under 50% off and 85% right in sign). RPBE met it. Trends between faces are barely tested. No measured case had a halogen, a precursor or a large ligand, or was on Mo or a silicide.", "In all 26 whole reactions that were checked against tabulated enthalpies (of metal halides, carbonyls and RuO₄), all four methods put the way from the gaseous precursor to the film too far uphill, by a mean 1.6 to 1.9 eV a molecule (47% to 57% of the mean size). Their spread doesn't show this error, and how it's shared among the steps is unknown.", "A random 162 steps were searched again on PET-MAD alone, about three times as hard and from another seed. In rev-vdW-DF2 its top was over 0.1 eV lower (about 14% of a typical barrier) in 24, and that much higher in 11. Only 10 of the lower ones were converged saddles that lead to the products, and those were at most 0.5 eV lower.", "As a test of the program alone, VASP made r²SCAN+rVV10 single points on the same structures for 1099 steps of smaller fragments without spin. Its barriers differed from our DFT code's by a mean 0.004 eV (0.6% of their mean size), and by at most 0.03."], "outcome": "The top is a saddle that was converged on DFT's forces, with a negative curvature along its mode. DFT relaxations from its two sides gave the structures before and after it. Those could stop at 0.05 eV/Å, so either may be a shelf and no true minimum. It's the highest point of a path of several stages, not all of which DFT followed.", "top_above_the_reactants_eV": {"rev-vdW-DF2": 0.65, "r²SCAN+rVV10": 0.8, "optB88-vdW": 0.51, "RPBE": 0.38, "range": "0.42 eV, 72% of their mean size (0.29 eV without RPBE)"}, "reaction_energy_eV": {"rev-vdW-DF2": -0.43, "r²SCAN+rVV10": -0.36, "optB88-vdW": -0.41, "RPBE": -0.58, "range": "0.22 eV, 49% of their mean size (0.07 eV without RPBE)", "signs": "agree"}, "rates": {"about": "By transition-state theory, at kT/h over the highest in free energy of the top and the two sides, with no tunnelling, diffusion or count of equivalent paths. Where two fragments meet, a constant is per site, and is to be multiplied by both coverages. The adsorbate's atoms vibrate harmonically on a rigid slab, with imaginary modes and those under 50 cm⁻¹ raised to that, which understates the entropy of what is loosely bound.", "°C": [200, 300, 400], "forward": {"rev-vdW-DF2_zero_point_change_to_the_top_eV": 0.0, "rev-vdW-DF2_prefactor_over_the_top_at_300_°C_per_s": "4.8e+13", "log10_rate_constant_per_s": {"rev-vdW-DF2": [6.8, 8.0, 8.9], "r²SCAN+rVV10": [5.2, 6.7, 7.8], "optB88-vdW": [8.3, 9.3, 9.9], "RPBE": [9.6, 10.4, 10.9], "range": [4.4, 3.7, 3.1], "range_without_RPBE": [3.1, 2.6, 2.1]}}, "backward": {"rev-vdW-DF2_zero_point_change_to_the_top_eV": -0.03, "rev-vdW-DF2_prefactor_over_the_top_at_300_°C_per_s": "3.3e+13", "log10_rate_constant_per_s": {"rev-vdW-DF2": [2.3, 4.3, 5.7], "r²SCAN+rVV10": [1.5, 3.6, 5.1], "optB88-vdW": [4.1, 5.7, 6.9], "RPBE": [3.5, 5.3, 6.6], "range": [2.6, 2.1, 1.8], "range_without_RPBE": [2.6, 2.1, 1.8]}}}, "in_rev-vdW-DF2": {"apart": {"Al(CH3)3Cl*": "Al to 2 Al and 1 Rh; C to 1 Al and 1 Rh; H to 1 Al; Cl to 1 Al and 2 Rh", "RhCl2*": "Rh to 2 Al and 2 Rh; Cl to 1 Rh (×2)", "Al(CH3)2Cl*": "Al to 2 Al and 2 Rh; C to 1 Rh; Cl to 1 Al", "Rh(CH3)Cl2*": "Rh to 2 Al and 2 Rh; Cl to 1 Rh (×2)"}, "along_the_path": {"before": {"eV_against_the_top_on_the_structures_mesh": -0.3, "parting_Al1–C10_Å": 2.26, "forming_C10–Rh15_Å": 2.14, "bonded": "Cl to 1 Rh; Rh to 2 Al and 2 Rh; Cl to 1 Al and 1 Rh (×2)"}, "top": {"eV_against_the_top_on_the_structures_mesh": 0.0, "parting_Al1–C10_Å": 3.2, "forming_C10–Rh15_Å": 2.08, "bonded": "Cl to 1 Rh (×3); Rh to 2 Al and 2 Rh"}, "after": {"eV_against_the_top_on_the_structures_mesh": -0.98, "parting_Al1–C10_Å": 4.69, "forming_C10–Rh15_Å": 2.09, "bonded": "Al to 1 Al and 2 Rh; Cl to 1 Rh (×3); Rh to 2 Al and 2 Rh"}}, "at_the_top": {"bonds_to_the_slab_Å": {"Cl14–Rh(s)": [2.58], "Rh15–Al(s)": [2.35, 2.69], "Rh15–Rh(s)": [2.85, 2.99], "Cl16–Rh(s)": [2.5], "Cl17–Rh(s)": [2.46]}, "own_bonds_Å": {"Al1–C2": 1.95, "Al1–C6": 1.95, "Al1–Cl14": 2.22, "C10–Rh15": 2.08, "Rh15–Cl16": 2.35, "Rh15–Cl17": 2.38}, "bader_charge_e": -1.24, "bader_charges_e": {"Al1": 2.23, "C2": -0.76, "C6": -0.73, "C10": -0.12, "Cl14": -0.76, "Rh15": -0.22, "Cl16": -0.46, "Cl17": -0.45}, "work_function_eV": {"clean": 5.05, "with_it": 4.47}, "d_band_centre_of_the_bonded_atoms_when_clean_eV": -1.61, "largest_move_of_a_slab_atom_Å": 0.14, "wavenumbers_cm-1": "31i 32 39 46 53 59 64 76 83 98 105 110 125 139 152 160 162 168 181 194 228 241 275 362 489 561 591 626 684 708 711 729 766 1082 1180 1185 1346 1379 1383 1392 1397 1401 2827 2923 2936 2993 2998 3005 3008 3026 3057", "structure_Å": "Al1 0.00 0.00 3.82; C2 0.70 -1.80 3.53; H3 0.73 -2.33 4.49; H4 1.71 -1.78 3.11; H5 0.05 -2.38 2.86; C6 -0.79 0.86 5.37; H7 -1.28 0.14 6.04; H8 -1.54 1.61 5.08; H9 -0.01 1.39 5.95; C10 -3.04 -0.91 3.35; H11 -3.49 0.07 3.54; H12 -2.98 -1.52 4.27; H13 -2.03 -0.81 2.89; Cl14 0.79 1.58 2.48; Rh15 -4.12 -1.89 1.87; Cl16 -5.96 -0.52 2.36; Cl17 -2.57 -3.65 2.34; Rh(s) 0.97 1.42 -0.09; Al(s) -3.29 -0.91 -0.09; Al(s) -5.15 -3.47 -0.04; Rh(s) -5.96 -0.97 -0.10; Rh(s) -2.51 -3.45 -0.11"}}, "doubts": ["Some of these results are doubtful; see the notes after them."], "notes_on_the_results": {"doubts": ["Al(CH3)3Cl* has a pose 0.47 eV lower in rev-vdW-DF2 that counts as broken, though its Al–C distance is only 2.76 Å, so its energy depends on where a bond is taken to end."]}, "run_times": ["a search for a fragment's poses with the learned potential PET-MAD (78 atoms): 524 s on 16 vCPUs (AMD EPYC).", "a search for a step's saddles with the learned potential PET-MAD (81 atoms): 1,593 s on 16 vCPUs (AMD EPYC).", "rev-vdW-DF2 search for a saddle and its ends in our DFT code, with the learned potential PET-MAD choosing the steps (81 atoms): 3,225 s on 16 vCPUs (AMD EPYC).", "rev-vdW-DF2 relaxation of a slab in our DFT code (64 atoms): 21 s on 16 vCPUs (AMD EPYC).", "rev-vdW-DF2 single point on a slab in our DFT code, with a search for lower electronic states, 3 runs (64 to 81 atoms): 12 to 207 s each on 16 vCPUs (AMD EPYC).", "r²SCAN+rVV10 single point on a slab in our DFT code, with a search for lower electronic states, 2 runs (64 to 81 atoms): 72 to 136 s each on 16 vCPUs (AMD EPYC).", "optB88-vdW single point on a slab in our DFT code, with a search for lower electronic states, 2 runs (64 to 81 atoms): 21 to 54 s each on 16 vCPUs (AMD EPYC).", "RPBE single point on a slab in our DFT code, with a search for lower electronic states, 2 runs (64 to 81 atoms): 18 to 62 s each on 16 vCPUs (AMD EPYC, Intel Xeon).", "searches for saddles and their ends with a learned potential, and not DFT (81 atoms): 40 s on one shared H100.", "rev-vdW-DF2 force constants of an adsorbate by finite differences in our DFT code, 3 runs (81 atoms): 289 to 1,441 s each on 16 vCPUs (AMD EPYC, Intel Xeon)."]}